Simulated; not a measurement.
{"formula": "Ca3MoN4", "space_group": "Pmn2_1", "property": "electronic permittivity and Born charges", "method": {"name": "HSE06 perturbation theory, with the ions held, on the structure from r²SCAN", "program": "dft", "known_error": "In our tests of HSE06 on 19 crystals without moments, the electronic permittivity was typically 2% from the measured one, and at worst 35% too low."}, "notes": ["The indices and the reflectance, at normal incidence, hold well below the gap and above the vibrations, and the polarisability is by Clausius and Mossotti's relation. A single permittivity is a mean over directions, and the single index and the reflectance follow from the mean electronic permittivity. The principal indices are listed lowest first, and the birefringence is their spread.", "Tensors have x along a and y in the plane of a and b, and a Born tensor is that of the atom at its site's listed position, with a row for each direction of the field. An element's sites are numbered in the structure's order.", "The structure's stability wasn't tested in HSE06.", "The remaining notes are on the crystal's structure and ground state.", "The gap in r²SCAN is typically 20 to 30% too narrow, by our tests."], "structure": {"cell": {"a": 7.644, "b": 6.61, "c": 5.173}, "sites": [["Ca", "2a", 0, 0.1512, 0], ["Ca", "4b", 0.2436, 0.3276, 0.5], ["Mo", "2a", 0, 0.8241, 0.4552], ["N", "2a", 0, 0.1041, 0.5291], ["N", "2a", 0, 0.8205, 0.1031], ["N", "4b", 0.2113, 0.6876, 0.5335]], "relaxed_in": "r²SCAN", "starting_structure": "a calculated one from the Open Quantum Materials Database"}, "values": {"electronic_permittivity": 4.7, "refractive_index": 2.17, "principal_refractive_indices": [2.138, 2.181, 2.182], "birefringence": 0.044, "reflectance_below_the_gap": 0.136, "electronic_polarisability_Å3_per_formula_unit": 17.2, "electronic_permittivity_tensor": [[4.76, 0, 0], [0, 4.57, 0], [0, 0, 4.76]], "born_charges_e": [{"site": "Ca1", "mean": 2.29, "tensor": [[2.64, 0, 0], [0, 1.85, -0.03], [0, -0.55, 2.36]]}, {"site": "Ca2", "mean": 2.28, "tensor": [[2.05, -0.36, -0.03], [0.23, 2.5, -0.01], [0.46, -0.27, 2.27]]}, {"site": "Mo", "mean": 3.56, "tensor": [[3.96, 0, 0], [0, 3.2, 0], [0, 0.02, 3.53]]}, {"site": "N1", "mean": -2.55, "tensor": [[-1.66, 0, 0], [0, -3.97, -0.44], [0, -0.74, -2.02]]}, {"site": "N2", "mean": -2.44, "tensor": [[-1.66, 0, 0], [0, -1.32, 0], [0, 0.03, -4.34]]}, {"site": "N3", "mean": -2.7, "tensor": [[-3.69, 1.32, -0.53], [0.88, -2.38, 0.23], [-0.71, 0.38, -2.04]]}]}, "ground_state": {"method": "r²SCAN", "program": "dft", "energy_above_hull_meV_per_atom": 0, "magnetic_order": "none"}, "run_times": {"this_property": ["HSE06 single point (16 atoms, 24 k-points): 17 s on 16 vCPUs (AMD EPYC).", "HSE06 DFPT permittivity and Born charges with their ground state (16 atoms, 24 k-points, further k-points of its own for the field's response): 85 s on 16 vCPUs (Intel Xeon).", "Together these used 27 vCPU-minutes."]}}